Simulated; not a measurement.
{"formula": "PuHBr2", "space_group": "P6_3/mmc", "property": "electric field gradients and quadrupole couplings", "method": {"name": "r²SCAN+rVV10", "program": "dft", "known_error": "In our tests on 74 crystals, none a known magnet or with a U, 83 quadrupole couplings lay typically 10% from the measured ones, but small ones can be far off, and in four salts with nearly degenerate d orbitals Fe's Mössbauer splittings were mostly 1.6 to 3 times too large."}, "notes": ["The gradients are for atoms at rest. Vzz is the tensor's principal value of largest size. A coupling is the size of eQVzz/h, for the isotope's tabulated quadrupole moment Q (Stone, IAEA, INDC(NDS)-0833, 2021).", "Spin–orbit coupling is left out, which can move the gradients at and beside Pu. In our tests it moved some heavy elements' by next to nothing, and Bi's in Bi₂Se₃ by over half.", "Our tests had no ²H.", "The remaining notes are on the crystal's structure and ground state.", "A partly filled 5f shell has several states in r²SCAN, and a calculation can end in one that is up to 0.1 eV per atom above the lowest, with another gap and another ranking of the magnetic orders.", "r²SCAN puts the filled 5f levels of plutonium too high and the empty ones too low, so the real gap may be much wider than r²SCAN's, as it was by 1.5 to 2 eV in our tests of three dioxides.", "With spin–orbit coupling a gap in r²SCAN+rVV10 is usually too narrow, so it needn't be nearer the real one than the gap without.", "r²SCAN+rVV10 can choose the wrong magnetic order, or give one to a crystal that really has none."], "caution": "The crystal's structure or ground state is in some doubt; see the notes after the results.", "structure": {"cell": {"a": 3.937, "c": 13.955}, "sites": [["Pu", "2b", 0, 0, 0.25], ["H", "2c", "1/3", "2/3", 0.25], ["Br", "4f", "1/3", "2/3", 0.6112]], "relaxed_in": "r²SCAN+rVV10", "starting_structure": "a calculated one, made by putting other elements into a structure from the Materials Project or the Crystallography Open Database and relaxing it with the learned potential PET-OMat"}, "values": {"sites": {"Pu": {"Vzz_1e21_V_per_m2": null}, "H": {"Vzz_1e21_V_per_m2": -0.48, "asymmetry": 0.1, "isotope": "2H", "quadrupole_coupling_size_MHz": 0.033, "highest_NQR_line_MHz": 0.026}, "Br": {"Vzz_1e21_V_per_m2": 4.42, "asymmetry": 0.14, "isotope": "79Br", "quadrupole_coupling_size_MHz": 33.0, "highest_NQR_line_MHz": 16.6}}}, "ground_state": {"method": "r²SCAN+rVV10", "program": "dft", "energy_above_hull_meV_per_atom": 0, "magnetic_order": "antiferromagnetic", "kind_of_order_is_decided_in_this_method": false}, "notes_on_the_results": {"notes": ["In 10²¹ V/m², Vzz comes out as +14.3 (asymmetry 0.70) at Pu. That isn't given as a value, since the f shell may be partly filled, and this calculation can't be relied on for which of its orbitals are filled.", "Among the atoms of Br, Vzz lies along 4 different directions.", "By Löwdin's projections, Br's p orbital along the axis of Vzz holds 1.73 electrons, and the two across it 1.75 each on average. These counts move charge from anions to cations, so they compare only between sites with like neighbours, and to about 0.03 electron. In our tests an imbalance of under 0.2 electron followed the gradient poorly.", "The gradients are those of the magnetic state, whose order, uneven filling of the orbitals or slight distortion can give a site a gradient or an asymmetry that the structure's symmetry forbids. Where it makes a site's atoms differ, the largest is given. Vzz runs from +4.11 to +4.42 at Br. An NQR line leaves out the hyperfine field of that order, which would split it.", "The remaining notes are on the crystal's structure and ground state.", "The ground state's moments on plutonium are the spins alone, without the orbital moments that spin–orbit coupling brings. The real moments on plutonium, and their order, may be quite different, or they may vanish.", "The magnetic order is undecided, since the lowest states are too close to rank with confidence.", "In its magnetic order, a distortion shifts atoms by up to 0.03 Å, which is averaged out in the structure that is given."]}, "run_times": {"this_property": ["r²SCAN+rVV10 single point with electric field gradients (32 atoms, 48 k-points, spin-polarised): 12 min on 16 vCPUs (Intel Xeon).", "r²SCAN+rVV10 single point (32 atoms, 48 k-points, spin-polarised): 7.7 min on 16 vCPUs (AMD EPYC).", "Together these used 5.2 vCPU-hours."]}}